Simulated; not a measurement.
{"formula": "CeMgPN", "space_group": "R-3m", "property": "effective masses", "method": {"name": "r²SCAN without spin–orbit coupling or phonons, as the bare bands' conductivity masses, averaged over each edge's carriers at 300 K", "program": "The DFT code and BoltzTraP2 26.3.1"}, "notes": ["A carrier's mass is the harmonic mean over directions.", "The distance to the next band is the least at one k-point, among the states within 0.1 eV of the edge.", "A density-of-states mass gives the effective density of states at 300 K, and can lie under the conductivity mass where a band isn't parabolic.", "Coordinates of k are in the reciprocal axes of the conventional cell."], "caution": "Some of these results are doubtful; see the notes after them.", "values": {"electron_mass_mₑ": 14, "electron_masses_by_direction_mₑ": {"in the ab plane": 24, "along c": 7.5}, "electron_density_of_states_mass_mₑ": 8.5, "effective_density_of_conduction_states_at_300_K_per_cm3": 6.2e+20, "conduction_bottom_at": "near k = (0.03, 0.01, 0)", "distance_to_the_next_conduction_band_eV": 0.09, "hole_mass_mₑ": 2.0, "hole_masses_by_direction_mₑ": {"in the ab plane": 2.1, "along c": 1.9}, "hole_density_of_states_mass_mₑ": 3.7, "effective_density_of_valence_states_at_300_K_per_cm3": 1.8e+20, "valence_top_at": "near k = (0.03, 0.01, 0)", "distance_to_the_next_valence_band_eV": 0.0}, "structure": {"cell": {"a": 4.078, "c": 30.795}, "sites": [["Ce", "6c", 0, 0, 0.1224], ["Mg", "6c", 0, 0, 0.3021], ["P", "6c", 0, 0, 0.3894], ["N", "6c", 0, 0, 0.1941]], "relaxed_in": "r²SCAN", "starting_structure": "a calculated one, made by putting other elements into a structure from the Materials Project or the Crystallography Open Database and relaxing it with the learned potential PET-OMat"}, "ground_state": {"method": "r²SCAN", "program": "dft", "energy_above_hull_meV_per_atom": 55, "magnetic_order": "none"}, "notes_on_the_results": {"notes": ["The gap of these bands, 1.02 eV, is well under HSE06's with spin–orbit coupling, 1.71, so their edges may be other states than the real ones, or have other shapes.", "The conduction band may be cerium's 4f, which r²SCAN misplaces.", "The remaining notes are on the crystal's structure and ground state.", "At its size, the gap in r²SCAN is typically 20 to 40% too narrow, by our tests, and can be under half the real one."], "on_the_method": {"known_error": "We have no test on bands as narrow as its electrons', whose masses depend strongly on the functional, and whose real carriers often hop as small polarons."}}, "run_times": {"this_property": ["r²SCAN single point with band energies, 5 runs (8 atoms, 100 k-points): from 7 s (bands at 1 k-point) to 25 s (bands at 162 k-points) on 4 vCPUs (Intel Xeon), summing to 73 s.", "r²SCAN single point with band energies, 2 runs (8 atoms, 100 k-points, bands at 320 k-points): 12 to 13 s each on 16 vCPUs (Intel Xeon).", "BoltzTraP2, band interpolation and Boltzmann transport (8 atoms, 15 bands, 393 irreducible k-points): 48 s on 4 vCPUs (AMD EPYC).", "Together these used 15 vCPU-minutes."]}}